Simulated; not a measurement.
{"formula": "Sr5Al2Sn5", "space_group": "C2/m", "property": "orbital make-up of the electronic states", "method": {"name": "r²SCAN, with Löwdin's projections of the states", "program": "our DFT code", "known_error": "In our tests on 61 crystals, our DFT code and VASP agreed within 0.05 eV on a centre and 1 point on a share nine times in ten, but another choice of orbitals often changes a share by 10 to 60% of itself, and typically moves a centre by 0.1 eV, or by 0.3 for an early metal's d and 0.7 for a metal's p."}, "notes": ["Our DFT code projects the states on free atoms' orbitals, made orthogonal by Löwdin's method, and our own script averages over energy, so counts and shares are approximate.", "A shell's centre is the mean energy of the middle 80% of its filled states, over all its element's atoms, and its marks are the means around their 10% and 90% points. Its count includes its share of the bonds, so a formally empty shell has one too.", "Energies are from the Fermi level, and states are counted down to −17 eV. A shell may have gaps between its marks, so its centre is a mean and needn't be a level. Weight in a distant band can pull a mark far out, and the centre too.", "Densities of states are of both spins, and are converged to about 5%, except beside narrow peaks and in dips. Those at the Fermi level are averaged over about 0.1 eV, so beside a steep edge they take in its tail.", "The rest of the states lies in shells that aren't named, such as most elements' outer s, or in no orbital, as between the atoms. Most metals' empty p shells aren't projected on, so their neighbours' counts and shares take in part of that weight.", "The empty d shell of Sr is projected on for the shares, and not for the counts.", "The d shell of Sr is wide enough to take in part of the neighbours' states, so its weight at the Fermi level can be too high.", "These states are calculated without spin–orbit coupling, which would split Sn 5p."], "structure": {"cell": {"a": 16.97, "b": 4.657, "c": 12.885, "beta": 130.39}, "sites": [["Sr", "2a", 0, 0, 0], ["Sr", "4i", 0.1075, 0, 0.4265], ["Sr", "4i", 0.1996, 0, 0.8279], ["Al", "4i", 0.3613, 0, 0.7407], ["Sn", "2d", 0, 0.5, 0.5], ["Sn", "4i", 0.2473, 0, 0.3134], ["Sn", "4i", 0.4457, 0, 0.1681]], "relaxed_in": "r²SCAN", "starting_structure": "a calculated one from the Alexandria database"}, "values": {"filled_shells": {"Al 3p": {"electrons_per_atom": 2.4, "centre_eV": -2.78, "lower_mark_eV": -7.5, "upper_mark_eV": -0.5}, "Sn 5s": {"electrons_per_atom": 1.6, "centre_eV": -7.06, "lower_mark_eV": -8.5, "upper_mark_eV": -3.3}, "Sn 5p": {"electrons_per_atom": 3.5, "centre_eV": -1.75, "lower_mark_eV": -4.2, "upper_mark_eV": -0.5}}, "states_at_the_fermi_level_per_eV_per_atom": 0.41, "mean_states_per_eV_per_atom_in_ranges_from_the_fermi_level": {"−1.5 to 0 eV": 0.59, "−0.3 to 0 eV": 0.47, "0 to 0.3 eV": 0.39, "0 to 1.5 eV": 0.45}, "shares_at_the_fermi_level_percent": {"Sn 5p": 42, "Sr 4d": 37, "Al 3p": 16, "Sn 5s": 2, "the rest": 4}, "states_at_the_fermi_level_per_eV_per_atom_of_its_element": {"Sr 4d": 0.36, "Al 3p": 0.39, "Sn 5s": 0.016, "Sn 5p": 0.42}}, "ground_state": {"method": "r²SCAN", "program": "our DFT code", "energy_above_hull_meV_per_atom": 92, "magnetic_order": "none"}, "notes_on_the_results": {"notes": ["Within 1.5 eV of the Fermi level the density of states, per eV and atom and averaged over about 0.1 eV, is highest (0.82) at −0.75 eV. It stays above half of that from −2.63 to −0.43 eV, which reaches beyond those 1.5 eV. Within 1.5 eV of the Fermi level it is lowest (0.38) at +0.15 eV."]}, "run_times": {"this_property": ["Our DFT code, r²SCAN single point with density of states, 2 runs (12 atoms, 8×8×8 k-mesh, 15×15×15 k-mesh for the density of states): 4.3 to 4.9 min each on 16 vCPUs (Intel Xeon).", "Of these, the runs added for the analysis of the shells (methods run: r²SCAN) used 78 vCPU-minutes.", "Of these, the runs added for the analysis of the Fermi level (methods run: r²SCAN) used 70 vCPU-minutes.", "A calculation may also rest on runs that weren't added for it."]}}